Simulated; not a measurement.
{"formula": "SrAl2GeO6", "space_group": "C2/c", "property": "point defect", "of": {"defect": "Ge on Al's site"}, "method": {"name": "r²SCAN supercell at one k-point, searched from several starting structures in PBEsol, relaxed in VASP, given its energies by single points in our DFT code, corrected for its size, and set against HSE06's band edges", "program": "VASP 6.6.1 for the supercells' structures, with our DFT code for their energies, our DFT code for the band edges and the permittivity, and pydefect 0.10.1 for the correction", "known_error": "This sort of defect wasn't checked systematically, but donors' levels deeper than 0.1 eV were 0.4 eV from measured ones on average, and anion vacancies' 0.6 eV; formation energies were 0.5 eV off for Schottky and Frenkel pairs, nearly all in halides, and a like calculation of neutral oxygen vacancies was 0.8 eV off. All those tests but the oxygen vacancies' had VASP's energies for the supercells, and not our DFT code's. The cells weren't relaxed again in our DFT code, which would usually change the energies only slightly."}, "notes": ["Charges from +1 to −1 were calculated, in a supercell of 80 atoms whose images lie 10.2 Å apart. There, at one mean-value k-point, away from Γ, VASP relaxed twelve defect structures with PBEsol, and then, with r²SCAN, the best at each charge that the defect held. A relaxation stops, often at its first step in the second functional, once it is predicted to gain under 4 meV more in the first or 8 meV in the second, and that gain is counted. One that runs out of steps may have up to 50 meV left. The size correction (after Kumagai and Oba) uses a static permittivity of 6.3 to 8.3 by axis.", "The remaining notes are on the crystal's structure and ground state.", "The gap in r²SCAN is typically 20 to 30% too narrow, by our tests."], "caution": "Some of these results are doubtful; see the notes after them.", "values": {"host_band_gap_eV": 5.61, "stable_charges": [1], "further_charges_may_be_stable": true, "transition_levels": [], "formation_energy_with_fermi_level_at_valence_band_top_eV": {"+1": -3.14}, "formation_energy_with_fermi_level_in_mid_gap_eV": -0.33, "growth_for_these_energies": {"favours_the_defect": "most", "chemical_potentials_from_elements_at_0_K_eV": {"Ge": 0.0, "Al": -3.99}, "in_equilibrium_with": ["the phases into which the crystal would decompose, in its place", "elemental Ge", "solid SrAl₁₂O₁₉ from the Materials Project", "solid Sr₂Al₂GeO₇ (structure by analogy)", "solid Sr₃Al₂Ge₄O₁₄ from our own calculations"]}, "opposite_growth": {"chemical_potentials_from_elements_at_0_K_eV": {"Ge": -3.52, "Al": -6.63}, "in_equilibrium_with": ["the phases into which the crystal would decompose, in its place", "O₂ gas at 1000 K and 1 bar", "solid SrAl₁₂O₁₉ from the Materials Project", "solid Sr₂Al₂GeO₇ (structure by analogy)", "solid Sr₃Al₂Ge₄O₁₄ from our own calculations"], "adds_to_formation_energy_eV": 0.88}}, "structure": {"cell": {"a": 9.625, "b": 10.931, "c": 5.618, "beta": 110.07}, "sites": [["Sr", "4e", 0, 0.1542, 0.25], ["Al", "8f", 0.2362, 0.08, 0.8419], ["Ge", "4e", 0, 0.6947, 0.25], ["O", "8f", 0.0779, 0.3739, 0.0439], ["O", "8f", 0.1354, 0.2117, 0.698], ["O", "8f", 0.179, 0.0229, 0.0849]], "relaxed_in": "r²SCAN", "starting_structure": "a calculated one from the Alexandria database"}, "ground_state": {"method": "r²SCAN", "program": "our DFT code", "energy_above_hull_meV_per_atom": 60, "magnetic_order": "none"}, "notes_on_the_results": {"notes": ["Aligned by the mean electrostatic potential, HSE06's valence-band top lies 0.83 eV below r²SCAN's, and its conduction-band bottom 0.29 eV above r²SCAN's, whose gap is 4.49 eV with the supercell's settings. Unless it is said below, a deep level stays put while those edges move, so its depth changes by that edge's shift.", "The formation energies and levels are from single points in our DFT code with r²SCAN, at the same k-point, on the structures that VASP relaxed: the perfect cell's and the defect's at charges of +1, 0 and −1. The elements' energies are our DFT code's too, as the chemical potentials are. The structures, the spins, the orbitals that decide which states count and the relaxation that follows a capture are VASP's. So are r²SCAN's own gap and band edges above.", "At a charge of +1, it has 4 O at 1.77 Å, where Al had 4 O at 1.76 Å. At a charge of −1, it has 3 O at 1.88 to 1.95 Å, where Al had 4 O at 1.76 Å (of which 1 O is now 3.54 Å away), and lies 1.3 Å off the site, and one O atom has moved 0.7 Å away from the defect's site.", "These energies put the crystal 60 meV per atom above its competing phases of other formulas, so it is taken as level with them, which narrows the chemical potentials' range or fixes them.", "The following capture's numbers are only for information, and aren't settled, since the energy of one of its two charges isn't. At a charge of −1 the defect can capture a hole from the valence-band top, which frees 4.15 eV. The atoms then move, by 13.9 amu^½ Å in mass-weighted distance, and give 2.06 eV to phonons, so the emission peaks at 2.09 eV. Of that relaxation, 0.40 eV is the correction for the cell's size, mostly for the ions' polarisation beyond it. The motion and its forces are only those within the cell. By the forces that set off that motion, the phonons' mean energy is 48 meV, and so the Huang–Rhys factor is 43. That makes the band 0.74 eV wide at half its height in the cold, and 0.87 eV at 300 K. The two states' parabolas cross 0.53 eV up, which is the classical barrier to capture without light. Any error in HSE06's gap passes into these energies. This capture is at the level (0/−1), 4.15 eV above the valence-band top and 1.46 eV below the conduction-band bottom. That isn't among the levels above, since the state at a charge of 0 misses being stable by 0.34 eV where it comes nearest. In that state, with one unpaired electron and 76% of the atoms' spin on one Ge and two O, it has 4 O at 1.85 to 1.94 Å, where Al had 4 O at 1.76 Å, and lies 0.3 Å off the site.", "At a charge of −1, but for the move of the conduction-band bottom to HSE06's, electrons are bound hardly more deeply than in the perfect crystal, if at all, and may lie on the host. So that charge isn't counted. Whether a charge more negative than +1 is stable isn't known, since that turns on an energy that this method can't give.", "These numbers aren't settled, and are only for information. With the Fermi level at the valence-band top, the formation energy came out at 1.70 eV at a charge of 0 and 5.85 eV at −1. Counted from the valence-band top, the runs put the level (+1/−1) at 4.49 eV.", "O₂ is taken as no richer than at 1000 K and 1 bar, and all else is at 0 K. With the Fermi level less than 3.14 eV above the valence-band top its energy is below zero, so it would form until it had pushed the Fermi level back. No growth is in equilibrium with so unstable a crystal. Its own atoms' chemical potentials are on average 0.06 eV higher than those that are used, and one element's may be many times that, which would shift the formation energies, but not the levels.", "Only the nearest neighbours are listed, so longer bonds may be left out. HSE06 often makes so wide a gap too narrow, by a few tenths of an eV or, in the widest, by over 2 eV, so levels may lie further from one edge or both than is given, and one just inside the true gap may be missed. The edges' error also passes into the formation energies of charged states, and of those with a shallow or localised carrier."]}, "run_times": {"this_property": ["Our DFT code, r²SCAN single point (20 atoms, 36 k-points): 25 s on 4 vCPUs (Intel Xeon).", "Our DFT code, HSE06 single point (20 atoms, 24 k-points): 62 s on 16 vCPUs (Intel Xeon).", "Our DFT code, r²SCAN single point with band energies (20 atoms, 75 k-points, bands at 4 k-points): 32 s on 4 vCPUs (Intel Xeon).", "Our DFT code, r²SCAN DFPT Γ-point phonons, permittivity and Born charges with their ground state (20 atoms, 36 k-points, further k-points of its own for the field's response): 82 s on 16 vCPUs (Intel Xeon).", "pydefect, finite-size charge corrections, 12 runs: 2 to 3 s each on 4 vCPUs (AMD EPYC), summing to 27 s.", "Our DFT code, r²SCAN single point, 4 runs (80 atoms, 1 k-point): from 13 s to 74 s (spin-polarised) on 4 vCPUs (Intel Xeon), summing to 2.8 min.", "Its runs, timed or not, include those on the perfect crystal, and any on an element, but not those behind its hull of competing phases."]}}